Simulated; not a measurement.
{"material": "amorphous Nb₂O₅ on monolayer MoSe₂", "family": "amorphous insulators on monolayer channels", "design": {"channel": "MoSe2", "host": "Nb", "guest": null, "share": 0.2, "nitrogen": 0}, "what": "one periodic stack of amorphous Nb₂O₅ and monolayer MoSe₂, with two interfaces", "formula": "Mo12Nb34H8O89Se24", "method": "A stack is periodic, with one perfect trigonal prismatic sheet of 12 formula units between the two faces of a film of the insulator. The film was melted and quenched alone by the learned potential PET-MAD, with every mass set to 25 u, and four hydrogens on each face, which extra anions balance (two H₂O in an oxide). Restraints kept it within 21 Å, the anions apart, and each hydrogen on an anion near its face. That potential, with D3's dispersion, laid the sheet on the film and set the stack's height. Then r²SCAN+rVV10 relaxed its atoms for up to about eight steps at Γ, and r²SCAN at one other k-point lined up the sheet and the film's middle by the potentials at their atoms. The insulator's edges are medians over 6 cells of the glass alone, which PET-MAD quenched and r²SCAN relaxed. They are from PBE0 with 1/ε∞ of exact exchange, in one snapshot of PET-MAD's zero-point and 300 K vibrations. The sheet is cut from the 2H crystal, as r²SCAN+rVV10 relaxes that. Its edges are the free sheet's in HSE06, each moved as spin–orbit coupling moves r²SCAN's. The code is our DFT code, but for the crystal, the spin–orbit shifts and the glass's ε∞, which are VASP's.", "check_against_measurements": {"summary": "This method failed its check, against 20 barriers for holes by photoemission on MoS₂ and WS₂ of one or more layers. A change of insulator was 1.31 eV off (root mean square), where 0.5 was allowed and predicting no change gives 1.28. The values were 1.0 eV off, and the worst, one each of TiO₂ and ZnO, 2.5 eV. Three changes of channel on silica were 0.95 eV off, against 0.57. Six conduction edges by internal photoemission were from 0.4 eV too low to 1.4 eV too high. These figures are from before hydrogen was tethered to the anions in the melt. The channel's gap, which the barrier for electrons subtracts, is unchecked, as are the density, the permittivity and the bonds.", "properties": {}}, "caveats": ["The barriers rest on the dipoles of the film's faces, which the potential and the assumed amount of hydrogen set, and the standard errors leave that out. The potential feels no long-range field, and nothing keeps a film unpolarised. So a stack's barriers are for the film's middle, between faces whose own can differ by 2 eV. An insulator that is grown on a sheet may meet it quite differently, and its screening of the sheet's gap isn't included.", "A stack has a gap if r²SCAN gives it over 0.3 eV at its one k-point. The others are averaged in, and the mean is unsound if they are the majority.", "By our own rule, a cell is partly crystallised if its cations' strongest Bragg peak is over half a perfect crystal's. Glassy ones have 0.15 to 0.4 of it, and some lie between.", "The hybrid's gaps of these glasses can miss those of real films by about 2 eV either way. Silica's is 9.9 eV against a measured 8.9 (Afanas'ev and Stesmans, 2000).", "The quick quench leaves defects in some films, such as molecules of water, or silicon with under four anions."], "this_stack": {"electron_barrier_ev": -0.177, "hole_barrier_ev": 3.646, "r2scan_gap_at_one_k_point_ev": 1.067}, "mean_of_all_stacks": {"electron_barrier_ev": -0.175, "hole_barrier_ev": 3.644, "percent_with_a_gap": 100.0}, "partly_crystallised": false, "strongest_bragg_peak_of_the_cations": 0.243, "closest_pair_across_without_hydrogen": {"atoms": "Se–O", "angstrom": 2.97}, "hydrogens_on_no_anion": 0, "oxygens_with_two_or_more_hydrogens": 1, "quench_ps": 14.7, "structure_from_learned_potential": {"lattice_angstrom": [[11.46, 0.0, 0.0], [-5.73, 9.924, 0.0], [0.0, 0.0, 26.601]], "sites_fractional": [["Mo", 0.1544, 0.657, 0.0617], ["Se", 0.8196, 0.3216, 0.0005], ["Se", 0.8196, 0.3243, 0.1248], ["Mo", 0.3204, 0.9895, 0.0624], ["Se", 0.9869, 0.6561, 0.9992], ["Se", 0.9872, 0.6561, 0.123], ["Mo", 0.1532, 0.1565, 0.0623], ["Se", 0.8203, 0.8239, 0.9997], ["Se", 0.8199, 0.8215, 0.1243], ["Mo", 0.3211, 0.4895, 0.0624], ["Se", 0.9851, 0.157, 0.0014], ["Se", 0.9865, 0.1561, 0.1251], ["Mo", 0.4867, 0.8227, 0.0623], ["Se", 0.1545, 0.489, 0.0009], ["Se", 0.1546, 0.4911, 0.1246], ["Mo", 0.4854, 0.3216, 0.0617], ["Se", 0.1544, 0.9907, 1.0], ["Se", 0.1526, 0.9891, 0.1242], ["Mo", 0.6528, 0.6563, 0.0615], ["Se", 0.319, 0.3222, 0.9996], ["Se", 0.3199, 0.3225, 0.1246], ["Mo", 0.8191, 0.9891, 0.0629], ["Se", 0.4863, 0.6561, 0.9998], ["Se", 0.4873, 0.6564, 0.1242], ["Mo", 0.6531, 0.1558, 0.0629], ["Se", 0.321, 0.8239, 0.9997], ["Se", 0.3199, 0.8226, 0.1245], ["Mo", 0.8195, 0.4892, 0.0617], ["Se", 0.4874, 0.1548, 0.0004], ["Se", 0.486, 0.1564, 0.1247], ["Mo", 0.9869, 0.8229, 0.0617], ["Se", 0.6526, 0.4886, 0.9996], ["Se", 0.6514, 0.4889, 0.1228], ["Mo", 0.9863, 0.3232, 0.0632], ["Se", 0.6533, 0.99, 0.0004], ["Se", 0.6523, 0.9888, 0.125], ["O", 0.2701, 0.638, 0.5581], ["O", 0.0641, 0.663, 0.5886], ["O", 0.3886, 0.5817, 0.6378], ["O", 0.4172, 0.5883, 0.3281], ["O", 0.9257, 0.2574, 0.6882], ["O", 0.9968, 0.7867, 0.2269], ["O", 0.2778, 0.7405, 0.6538], ["Nb", 0.9055, 0.6881, 0.5977], ["Nb", 0.1517, 0.751, 0.8014], ["O", 0.8395, 0.9394, 0.709], ["O", 0.3766, 0.0698, 0.6979], ["O", 0.7624, 0.8928, 0.5616], ["O", 0.268, 0.9306, 0.7943], ["O", 0.2659, 0.3023, 0.3123], ["Nb", 0.6606, 0.8546, 0.5072], ["O", 0.6794, 0.4375, 0.7825], ["Nb", 0.2807, 0.3536, 0.7873], ["Nb", 0.0882, 0.6366, 0.6716], ["O", 0.3292, 0.5388, 0.4231], ["O", 0.0252, 0.7533, 0.6642], ["O", 0.5004, 0.7359, 0.5498], ["Nb", 0.931, 0.8862, 0.7556], ["O", 0.4767, 0.9472, 0.5926], ["O", 0.6203, 0.8216, 0.3682], ["O", 0.7032, 0.3131, 0.8697], ["O", 0.9359, 0.3417, 0.4336], ["O", 0.8997, 0.7447, 0.5386], ["O", 0.4532, 0.3676, 0.386], ["O", 0.2609, 0.1034, 0.3886], ["Nb", 0.4372, 0.7128, 0.3844], ["Nb", 0.6217, 0.1134, 0.5626], ["Nb", 0.9953, 0.2578, 0.6244], ["O", 0.8029, 0.2706, 0.7795], ["Nb", 0.4829, 0.2136, 0.4073], ["Nb", 0.4203, 0.9949, 0.3318], ["Nb", 0.1242, 0.4047, 0.4226], ["O", 0.7156, 0.2658, 0.5082], ["O", 0.1141, 0.0175, 0.295], ["O", 0.9901, 0.7598, 0.7969], ["Nb", 0.9774, 0.5033, 0.3377], ["O", 0.428, 0.2359, 0.8955], ["Nb", 0.7803, 0.9033, 0.6412], ["Nb", 0.8102, 0.3935, 0.4607], ["O", 0.4772, 0.2841, 0.4724], ["O", 0.3064, 0.2675, 0.7251], ["O", 0.7922, 0.5002, 0.6104], ["Nb", 0.7539, 0.224, 0.712], ["O", 0.1584, 0.6719, 0.7408], ["O", 0.7728, 0.0917, 0.3591], ["O", 0.9061, 0.5098, 0.7091], ["O", 0.8026, 0.6987, 0.7405], ["O", 0.456, 0.2052, 0.7953], ["O", 0.0029, 0.3238, 0.5582], ["O", 0.9665, 0.0258, 0.3642], ["O", 0.9346, 0.0739, 0.6205], ["O", 0.6042, 0.8154, 0.2423], ["Nb", 0.4212, 0.7687, 0.613], ["O", 0.9313, 0.752, 0.3354], ["O", 0.1996, 0.6956, 0.8602], ["O", 0.1642, 0.495, 0.489], ["O", 0.2692, 0.911, 0.2909], ["O", 0.1029, 0.9799, 0.7321], ["O", 0.6537, 0.2972, 0.6781], ["O", 0.6839, 0.2448, 0.2514], ["Nb", 0.6883, 0.406, 0.2632], ["O", 0.4397, 0.0306, 0.4044], ["Nb", 0.7602, 0.1512, 0.2948], ["O", 0.0096, 0.454, 0.8957], ["Nb", 0.6098, 0.3679, 0.6231], ["O", 0.4566, 0.7711, 0.4552], ["Nb", 0.798, 0.9509, 0.3919], ["O", 0.6442, 0.5847, 0.3497], ["Nb", 0.7979, 0.6381, 0.3851], ["O", 0.5661, 0.0067, 0.2965], ["O", 0.1771, 0.3083, 0.6376], ["O", 0.305, 0.4849, 0.7341], ["O", 0.6019, 0.4694, 0.5561], ["Nb", 0.5541, 0.3422, 0.8445], ["O", 0.591, 0.6602, 0.4803], ["O", 0.8904, 0.1961, 0.862], ["O", 0.0591, 0.4744, 0.6315], ["O", 0.5335, 0.2139, 0.5829], ["O", 0.7973, 0.983, 0.4585], ["O", 0.0795, 0.1266, 0.9048], ["Nb", 0.3054, 0.0961, 0.7498], ["O", 0.1302, 0.4992, 0.3642], ["Nb", 0.1574, 0.1403, 0.3497], ["O", 0.8147, 0.7891, 0.4137], ["O", 0.53, 0.4197, 0.2661], ["O", 0.7803, 0.4651, 0.3217], ["O", 0.9182, 0.9725, 0.8132], ["O", 0.1327, 0.345, 0.8221], ["O", 0.4808, 0.1822, 0.3295], ["Nb", 0.0312, 0.1497, 0.8461], ["Nb", 0.448, 0.4438, 0.326], ["Nb", 0.3372, 0.4267, 0.6721], ["O", 0.8079, 0.5365, 0.2199], ["O", 0.4353, 0.4258, 0.8234], ["O", 0.949, 0.5279, 0.8141], ["Nb", 0.0735, 0.5164, 0.555], ["O", 0.3769, 0.4509, 0.5113], ["O", 0.723, 0.5177, 0.452], ["O", 0.1906, 0.1644, 0.8081], ["O", 0.618, 0.9944, 0.5119], ["Nb", 0.3688, 0.6063, 0.4987], ["O", 0.1321, 0.257, 0.4051], ["O", 0.6542, 0.0529, 0.7109], ["O", 0.644, 0.5125, 0.8805], ["O", 0.815, 0.0629, 0.251], ["Nb", 0.554, 0.4716, 0.4935], ["Nb", 0.8676, 0.3446, 0.8454], ["Nb", 0.8453, 0.5662, 0.7639], ["O", 0.4945, 0.4161, 0.6535], ["O", 0.5946, 0.8349, 0.6454], ["O", 0.9235, 0.5555, 0.3984], ["O", 0.0629, 0.6421, 0.2956], ["O", 0.9097, 0.3286, 0.3056], ["O", 0.9449, 0.5115, 0.5089], ["O", 0.669, 0.2906, 0.408], ["O", 0.804, 0.7586, 0.6347], ["Nb", 0.0708, 0.8326, 0.2867], ["O", 0.7591, 0.1647, 0.6053], ["O", 0.3578, 0.798, 0.3572], ["H", 0.7522, 0.9651, 0.244], ["H", 0.5528, 0.853, 0.2571], ["H", 0.8816, 0.6346, 0.221], ["H", 0.5883, 0.7428, 0.2647], ["H", 0.136, 0.6068, 0.8757], ["H", 0.0455, 0.4076, 0.9146], ["H", 0.3438, 0.156, 0.8878], ["H", 0.6124, 0.5757, 0.8781]]}, "structure_after_r2scan": {"lattice_angstrom": [[11.46, 0.0, 0.0], [-5.73, 9.924, 0.0], [0.0, 0.0, 26.601]], "sites_fractional": [["Mo", 0.1319, 0.5756, 0.0647], ["Se", 0.7986, 0.2428, 0.0031], ["Se", 0.7982, 0.2418, 0.1281], ["Mo", 0.2988, 0.9088, 0.0643], ["Se", 0.9639, 0.5759, 0.003], ["Se", 0.9674, 0.5767, 0.1271], ["Mo", 0.1308, 0.0757, 0.0652], ["Se", 0.7969, 0.7414, 0.0031], ["Se", 0.7982, 0.742, 0.1274], ["Mo", 0.2986, 0.4084, 0.0655], ["Se", 0.9619, 0.0736, 0.0036], ["Se", 0.9647, 0.0748, 0.1284], ["Mo", 0.4644, 0.7416, 0.0651], ["Se", 0.1314, 0.4068, 0.0033], ["Se", 0.1317, 0.4091, 0.1278], ["Mo", 0.4637, 0.2409, 0.0651], ["Se", 0.1313, 0.9095, 0.0022], ["Se", 0.1336, 0.9099, 0.1267], ["Mo", 0.6309, 0.574, 0.0659], ["Se", 0.2975, 0.2418, 0.003], ["Se", 0.2975, 0.2413, 0.1279], ["Mo", 0.7972, 0.9084, 0.0658], ["Se", 0.4655, 0.5747, 0.0029], ["Se", 0.4648, 0.5755, 0.1281], ["Mo", 0.6313, 0.0759, 0.0653], ["Se", 0.2983, 0.7414, 0.002], ["Se", 0.2977, 0.7423, 0.1273], ["Mo", 0.7981, 0.4089, 0.0659], ["Se", 0.4656, 0.0762, 0.0021], ["Se", 0.4638, 0.0745, 0.1275], ["Mo", 0.9652, 0.7428, 0.0651], ["Se", 0.6317, 0.4082, 0.0031], ["Se", 0.6282, 0.4046, 0.1282], ["Mo", 0.9641, 0.2411, 0.0658], ["Se", 0.6315, 0.9089, 0.0029], ["Se", 0.6302, 0.909, 0.1279], ["O", 0.2712, 0.6555, 0.5577], ["O", 0.0672, 0.6862, 0.587], ["O", 0.3978, 0.6018, 0.6361], ["O", 0.4173, 0.6035, 0.3279], ["O", 0.9189, 0.2754, 0.6846], ["O", 0.9985, 0.8123, 0.2273], ["O", 0.2825, 0.7575, 0.6525], ["Nb", 0.9079, 0.71, 0.5957], ["Nb", 0.1542, 0.774, 0.8006], ["O", 0.846, 0.9656, 0.7076], ["O", 0.3844, 0.0998, 0.6994], ["O", 0.7616, 0.91, 0.5606], ["O", 0.2692, 0.9551, 0.7934], ["O", 0.2696, 0.3193, 0.3155], ["Nb", 0.6636, 0.8695, 0.5052], ["O", 0.6867, 0.4633, 0.7802], ["Nb", 0.2917, 0.387, 0.7867], ["Nb", 0.0892, 0.6595, 0.6701], ["O", 0.3316, 0.5531, 0.4228], ["O", 0.0328, 0.7809, 0.6619], ["O", 0.5021, 0.7536, 0.5485], ["Nb", 0.9392, 0.9159, 0.7562], ["O", 0.4805, 0.9622, 0.5908], ["O", 0.6249, 0.8371, 0.3675], ["O", 0.714, 0.3446, 0.8686], ["O", 0.938, 0.3602, 0.4332], ["O", 0.8998, 0.7661, 0.5367], ["O", 0.4644, 0.3891, 0.386], ["O", 0.2626, 0.1242, 0.3935], ["Nb", 0.4406, 0.7284, 0.3836], ["Nb", 0.6223, 0.1248, 0.5605], ["Nb", 0.9921, 0.2754, 0.622], ["O", 0.8194, 0.3057, 0.7796], ["Nb", 0.4837, 0.2256, 0.4059], ["Nb", 0.4244, 0.0084, 0.3295], ["Nb", 0.1263, 0.4243, 0.4212], ["O", 0.7167, 0.2791, 0.5056], ["O", 0.1289, 0.0353, 0.2979], ["O", 0.9945, 0.7886, 0.7953], ["Nb", 0.9771, 0.521, 0.3351], ["O", 0.4443, 0.2772, 0.8972], ["Nb", 0.7858, 0.9254, 0.6407], ["Nb", 0.8112, 0.4093, 0.4592], ["O", 0.4766, 0.2983, 0.4711], ["O", 0.3159, 0.2974, 0.7244], ["O", 0.7944, 0.522, 0.6082], ["Nb", 0.7558, 0.25, 0.7143], ["O", 0.163, 0.7, 0.7388], ["O", 0.7732, 0.109, 0.3571], ["O", 0.9119, 0.5377, 0.707], ["O", 0.8085, 0.7265, 0.7389], ["O", 0.4639, 0.2367, 0.7961], ["O", 0.0043, 0.345, 0.5557], ["O", 0.9659, 0.0402, 0.3607], ["O", 0.9416, 0.0938, 0.6184], ["O", 0.679, 0.8298, 0.2544], ["Nb", 0.4255, 0.7827, 0.6133], ["O", 0.9389, 0.7686, 0.3359], ["O", 0.2078, 0.7226, 0.8585], ["O", 0.1651, 0.5205, 0.487], ["O", 0.2741, 0.9222, 0.2891], ["O", 0.1092, 0.0108, 0.7326], ["O", 0.6585, 0.3209, 0.6766], ["O", 0.6931, 0.2679, 0.2486], ["Nb", 0.6922, 0.4293, 0.2569], ["O", 0.4439, 0.0446, 0.4027], ["Nb", 0.7628, 0.17, 0.2911], ["O", 0.0221, 0.4905, 0.8956], ["Nb", 0.6131, 0.385, 0.6205], ["O", 0.4566, 0.7861, 0.4542], ["Nb", 0.8011, 0.9742, 0.3906], ["O", 0.6476, 0.6068, 0.3484], ["Nb", 0.8002, 0.6575, 0.3844], ["O", 0.5717, 0.026, 0.2939], ["O", 0.1752, 0.3315, 0.6374], ["O", 0.3126, 0.5118, 0.7313], ["O", 0.604, 0.4829, 0.5519], ["Nb", 0.5662, 0.3747, 0.8453], ["O", 0.5946, 0.6777, 0.4784], ["O", 0.9022, 0.2312, 0.8622], ["O", 0.058, 0.4956, 0.629], ["O", 0.5392, 0.2294, 0.5811], ["O", 0.8019, 0.0024, 0.4576], ["O", 0.0977, 0.1724, 0.9049], ["Nb", 0.3136, 0.1238, 0.7519], ["O", 0.1312, 0.5186, 0.3633], ["Nb", 0.1607, 0.1559, 0.3515], ["O", 0.8196, 0.8089, 0.4126], ["O", 0.5303, 0.4333, 0.2667], ["O", 0.782, 0.4837, 0.3163], ["O", 0.9308, 0.0054, 0.8132], ["O", 0.1444, 0.3799, 0.8212], ["O", 0.4734, 0.1928, 0.3292], ["Nb", 0.0433, 0.1855, 0.8464], ["Nb", 0.4524, 0.4612, 0.326], ["Nb", 0.3386, 0.443, 0.6709], ["O", 0.8059, 0.5716, 0.2176], ["O", 0.4467, 0.4576, 0.8223], ["O", 0.9609, 0.5626, 0.8127], ["Nb", 0.074, 0.5375, 0.5537], ["O", 0.3786, 0.4709, 0.5114], ["O", 0.7235, 0.5343, 0.4497], ["O", 0.2007, 0.1985, 0.8069], ["O", 0.6163, 0.007, 0.5086], ["Nb", 0.3681, 0.624, 0.4983], ["O", 0.1267, 0.2722, 0.4051], ["O", 0.6531, 0.0792, 0.7162], ["O", 0.6637, 0.5529, 0.8746], ["O", 0.8266, 0.0877, 0.2493], ["Nb", 0.5533, 0.4857, 0.4901], ["Nb", 0.8813, 0.3795, 0.8461], ["Nb", 0.851, 0.5952, 0.7625], ["O", 0.4924, 0.4282, 0.6488], ["O", 0.6007, 0.8589, 0.6462], ["O", 0.9226, 0.5694, 0.3963], ["O", 0.0654, 0.6574, 0.292], ["O", 0.9117, 0.3456, 0.3059], ["O", 0.9423, 0.53, 0.508], ["O", 0.6708, 0.3068, 0.4058], ["O", 0.8082, 0.7798, 0.6336], ["Nb", 0.0753, 0.8482, 0.2862], ["O", 0.7636, 0.1772, 0.6014], ["O", 0.3609, 0.8139, 0.3574], ["H", 0.7767, 0.9848, 0.2484], ["H", 0.5946, 0.8109, 0.2391], ["H", 0.8827, 0.669, 0.2196], ["H", 0.656, 0.8004, 0.2891], ["H", 0.1446, 0.6362, 0.8761], ["H", 0.0586, 0.4502, 0.9181], ["H", 0.354, 0.2015, 0.8964], ["H", 0.6337, 0.6172, 0.8704]]}, "definitions": "The barrier for holes is the channel's valence edge less the insulator's, and that for electrons is the insulator's conduction edge less the channel's. By our own rule, the glass's valence edge passes over one filled level for every 20 anions, which in oxides usually puts it 0.2 to 0.7 eV under the highest, and with nitrogen can put it further. Its conduction edge passes over up to as many empty levels that are spread over fewer than ten atoms.", "run_times": ["r²SCAN and HSE06 on the channel in our DFT code, 2 runs (3 to 12 atoms): 10 to 58 s each on 16 vCPUs (AMD EPYC).", "melt, quench and vibrations of the glass with PET-MAD, 6 runs (98 atoms): 1,696 to 1,790 s each on 4 vCPUs (Intel Xeon).", "r²SCAN relaxation of the glass in our DFT code, 6 runs (98 atoms): 217 to 749 s each on 16 vCPUs (AMD EPYC, Intel Xeon).", "levels of the glass in our DFT code, once with HSE06 and twice with dielectric-dependent PBE0, 6 runs (98 atoms): 242 to 459 s each on 16 vCPUs (AMD EPYC).", "melt and quench of the film with PET-MAD, 16 runs (131 atoms): 1,383 to 2,954 s each on 4 vCPUs (AMD EPYC, Intel Xeon).", "relaxation of the sheet on the film with PET-MAD and D3, 16 runs (167 atoms): 237 to 698 s each on 4 vCPUs (AMD EPYC, Intel Xeon).", "r²SCAN+rVV10 relaxation of the stack in our DFT code, 16 runs (167 atoms): 83 to 204 s each on 16 vCPUs (AMD EPYC, Intel Xeon)."]}